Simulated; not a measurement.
{"fragment": "SiH3Cl", "formula": "SiH3Cl", "covered_by": "iPr-amd*, 2 in the cell, or 1.3 a nm²", "abbreviations": {"iPr-amd": "N,N'-diisopropylacetamidinate, C8H17N2"}, "face": "CoSi₂(111)", "about": "Part of a network of reactions for the thermal atomic layer deposition of CoSi2 on itself. The slab was cut from the crystal at rev-vdW-DF2's lattice (a = 5.349 Å), and is 10.7 Å thick, with its lowest 50% of atoms held and Si outermost. In rev-vdW-DF2 it had the lowest surface energy of 18 endings of 9 low-index faces that aren't polar, each in its smallest cell, at chemical potentials midway between those of the film's equilibria with its two neighbouring solids. In rev-vdW-DF2's tests of this slab with Cl, CO and an adatom, a finer k-mesh than the energies' moved an energy of adsorption by up to 0.02 eV (1.6%), a wider cell (where the site was the same) by 0.01 eV (1.2%), and more held layers by 0.09 eV (7.5%), where the percentages are of those energies' mean size.", "method": "Plane-wave PAW DFT in our DFT code. rev-vdW-DF2 made the structures and vibrations, from starts that learned potentials proposed, and r²SCAN+rVV10, optB88-vdW and RPBE are single points on those structures. optB88-vdW is close kin to rev-vdW-DF2, so their agreement shows little. RPBE has no dispersion, so it binds large fragments too weakly, to the slab and to each other. A star marks what is adsorbed. Energies are electronic, with no zero-point energy unless they say so. PET-MAD ran with D3 dispersion. The slab is Co48Si96, with its lowest 72 atoms held, in a cell of 1.49 nm² by 30 Å, with a dipole correction. Its k-mesh is 2×2 shifted for structures and 3×3 shifted for energies, which are extrapolated from a Gaussian smearing of 0.2 eV. Each energy had a search for lower electronic states. rev-vdW-DF2's also tested for a magnet, and the other methods have spin only where it found one. In a bond or a structure the slab's atoms are marked (s) and the layer's (l), and z is from the slab's highest atom under the layer alone. Atoms count as bonded within 1.22 times the sum of their covalent radii plus 0.1 Å, and hollows of different stacking aren't told apart. Wavenumbers are with the slab held still, so by the reduced mass the stretch of a bond to one of its atoms is too low, by up to about half where that atom is much the lighter. The layer is held still too, so the stretch of a heavy atom's bond to one of its light atoms can be several times too low. The layer's copies are spectators, and whatever the equation names is added to them. Every structure has that same count, which stay whole on the slab but are arranged anew, and its energy is taken against the layer alone, as its own search arranged it, which needn't be the lowest way. What is added can squeeze the spectators into the rest of a small cell, which can cost more than on a wide face at this coverage. Only a metal atom that is added, bare or in a complex, may bond to spectators, and not if one of its ligands is their like. Any other bond to one counts as another species, and so as another step. Whether such a layer would form, or last at a process's temperature, isn't tested here.", "the_layer_alone_in_rev-vdW-DF2": {"copies_by_their_bonds": {"N to 1 Co; N to 1 Si": 2}}, "known_errors": ["Against 9 binding energies of H, O and small molecules on Ru, Rh and Ir, derived from measurements, the mean absolute error was 0.33 eV (29% of the mean size) in rev-vdW-DF2, 0.49 (43%) in r²SCAN+rVV10, 0.33 (29%) in optB88-vdW and 0.29 (25%) in RPBE. In rev-vdW-DF2, all of them were too strong. RPBE's error is mostly that of NH₃ and two alkanes, which it binds too weakly or not at all. In rev-vdW-DF2, 7 differences between them of over 0.2 eV (0.61 on average) were 25% off, and 100% had the right sign. So rev-vdW-DF2 missed our pass mark (0.2 eV and 25%, with differences under 50% off and 85% right in sign). Trends between faces are barely tested. No measured case had a halogen, a precursor or a large ligand, or was on Mo or a compound.", "That check is of clean faces. Among spectators only two values were checked, water's binding among O on Ru and CO's barrier to burning among O on Rh (with 0.44 of a layer, against the measured 0.5), and the mean absolute error was 0.18 eV (20% of the mean size) in rev-vdW-DF2, 0.33 (37%) in r²SCAN+rVV10, 0.18 (21%) in optB88-vdW and 0.27 (30%) in RPBE. These are too few for a pass.", "A lower arrangement may exist. A fragment that is no step's reactant has seldom had such a start.", "Of 161 random states and tops on covered faces, a search twice as long from another seed found one lower by over 0.1 eV for 29 (18%), by 1.12 eV at most, and only a higher one for 25. It found one for 1 of the 2 that had none.", "In 14 random cases with no spin in the narrower cells, VASP's r²SCAN+rVV10 gave the saddles' heights over their two ends within 0.008 eV of this program's on average (1.0% of their mean size), and 0.04 eV at worst."], "search": "The learned potential PET-MAD relaxed 56 starts, and then 32 changes to the lowest. The starts brought the free molecule down onto the layer or into a hole in it, or took its poses from the clean face, so a lower form may lie behind a barrier. Another learned potential relaxed the lowest again. DFT relaxed 4 of the proposed structures.", "reaction": "SiH3Cl(g) → SiH3Cl*", "its_energy_eV": {"covered": {"rev-vdW-DF2": -0.38, "r²SCAN+rVV10": -0.39, "optB88-vdW": -0.49, "RPBE": 0.43, "range": "0.92 eV, 218% of their mean size (0.11 eV without RPBE)", "signs": "differ, but only by RPBE's"}, "clean": {"rev-vdW-DF2": -0.29, "r²SCAN+rVV10": -0.29, "optB88-vdW": -0.36, "RPBE": 0.14}}, "rise_from_the_clean_face_eV": {"rev-vdW-DF2": -0.09, "r²SCAN+rVV10": -0.1, "optB88-vdW": -0.13, "RPBE": 0.29, "range": "0.42 eV, 275% of their mean size (0.04 eV without RPBE)", "signs": "differ, but only by RPBE's"}, "in_rev-vdW-DF2": {"bonded": "no bond to the slab", "bonded_on_the_clean_face": "no bond to the slab", "bonds_to_the_slab_Å": "none, and the nearest contact is 2.80 Å", "own_bonds_Å": {"Si1–H2": 1.48, "Si1–H3": 1.48, "Si1–H4": 1.49, "Si1–Cl5": 2.1}, "bader_charge_e": -0.08, "bader_charges_e": {"Si1": 2.65, "H2": -0.65, "H3": -0.65, "H4": -0.65, "Cl5": -0.77}, "work_function_eV": {"the_layer_alone": 3.42, "with_it": 3.82}, "wavenumbers_cm-1": "21 32 62 111 120 159 469 642 656 812 869 902 2186 2226 2232", "to_the_nearest_spectators_Å": ["H4–H(l) 2.50", "Si1–H(l) 2.98"], "structure_Å": "Si1 0.00 0.00 3.00; H2 -1.30 0.55 2.55; H3 0.14 -1.42 2.60; H4 1.16 0.83 2.59; Cl5 -0.04 0.02 5.11; H(l) 3.67 0.86 2.60; H(l) -0.07 2.93 3.55"}, "notes": ["Some of the clean face's values are from a cell of another width."], "run_times": ["a search for a fragment's layers with the learned potential PET-MAD (279 atoms): 5,493 s on 16 vCPUs (AMD EPYC).", "anneals by molecular dynamics, and relaxations with a learned potential, and not DFT (198 atoms): 154 s on one shared H100.", "relaxations with a learned potential, and not DFT, 2 runs (198 to 203 atoms): 2 to 3 s each on one shared H100.", "rev-vdW-DF2 relaxation of a slab in our DFT code, 8 runs (198 to 203 atoms): 214 to 1,493 s each on 16 vCPUs (AMD EPYC, Intel Xeon).", "rev-vdW-DF2 single point on a slab in our DFT code, with a search for lower electronic states, 3 runs (198 atoms): 85 to 1,160 s each on 16 vCPUs (AMD EPYC).", "a search for a fragment's poses with the learned potential PET-MAD (149 atoms): 309 s on 16 vCPUs (Intel Xeon).", "a search for a fragment's poses among spectators with the learned potential PET-MAD (203 atoms): 1,404 s on 16 vCPUs (Intel Xeon).", "r²SCAN+rVV10 single point on a slab in our DFT code, with a search for lower electronic states (198 atoms): 479 s on 16 vCPUs (Intel Xeon).", "optB88-vdW single point on a slab in our DFT code, with a search for lower electronic states (198 atoms): 148 s on 16 vCPUs (AMD EPYC).", "RPBE single point on a slab in our DFT code, with a search for lower electronic states (198 atoms): 284 s on 16 vCPUs (Intel Xeon).", "rev-vdW-DF2 single point on a slab in our DFT code, with a search for lower electronic states (203 atoms): 452 s on 32 vCPUs (Intel Xeon).", "rev-vdW-DF2 force constants of an adsorbate by finite differences in our DFT code (203 atoms): 768 s on 16 vCPUs (AMD EPYC).", "r²SCAN+rVV10 single point on a slab in our DFT code, with a search for lower electronic states (203 atoms): 190 s on 32 vCPUs (AMD EPYC).", "optB88-vdW single point on a slab in our DFT code, with a search for lower electronic states (203 atoms): 63 s on 32 vCPUs (AMD EPYC).", "RPBE single point on a slab in our DFT code, with a search for lower electronic states (203 atoms): 64 s on 32 vCPUs (Intel Xeon)."]}